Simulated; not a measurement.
{"formula": "FeP4", "space_group": "P2_1/c", "property": "relaxed structure and formation energy", "method": {"name": "r²SCAN", "program": "dft", "known_error": "On compounds other than oxides and halides in our tests, it missed measured formation enthalpies by 0.06 eV per atom and volumes by 1.6% on average. Its competing phases and elements may have used any of our builds. Put on one zero, their energies agreed within 0.13 meV per atom in nine of ten, but about one magnetic run in fifty ended in another state."}, "notes": ["A learned potential took the relaxation's first steps, and DFT finished it. No distortion of lower symmetry was looked for, except any that an order of spins or orbitals brings, so the crystal may be unstable against one.", "The hull is built from a list of measured and predicted phases of these elements, in the same method. Most of those were relaxed by a learned potential and then loosely by DFT, which in a few left the potential's cell as it was.", "In our tests the cohesive energies of 22 transition metals missed by 0.4 eV per atom on average, and a compound carries its elements' errors in proportion.", "A label such as P1 counts that element's sites, in the structure's order.", "A crystal with this formula and space group has been made, but this one began from another, predicted structure, and needn't have the same arrangement of atoms.", "r²SCAN puts the magnetic metals Cr, Fe and Co too low in energy beside many of their compounds, so one that has been made can seem unstable, most of all where that element is among its competing phases. In our tests, the formation energies of CoSb, Co₂P, Zr₂Co, HfCo₂, FeGe, FeSi and Cr₃Si lay about 0.1 to 0.2 eV per atom above measured ones, but those of Pt's alloys with Cr or Fe (CrPt₃, FePt, FePt₃ and Fe₃Pt) lay about as far below."], "caution": "Some of these results are doubtful; see the notes after them.", "structure": {"cell": {"a": 4.607, "b": 4.595, "c": 6.842, "beta": 99.53}, "sites": [["Fe", "2a", 0, 0, 0], ["P", "4e", 0.204, 0.1922, 0.7482], ["P", "4e", 0.3752, 0.6571, 0.0867]], "relaxed_in": "r²SCAN", "before_relaxation": {"source": "a calculated one from the Alexandria database", "space_group": "P2_1/c", "cell": {"a": 4.603, "b": 4.597, "c": 6.854, "beta": 99.55}, "sites": [["Fe", "2a", 0, 0, 0], ["P", "4e", 0.2026, 0.1919, 0.7479], ["P", "4e", 0.373, 0.6599, 0.0858]]}}, "values": {"formation_energy_eV_per_atom": -0.288, "energy_above_hull_meV_per_atom": 66, "cohesive_energy_eV_per_atom": 3.93, "band_gap_eV": 0.6, "gap_is_direct": false, "least_direct_gap_eV": 0.8, "density_g_per_cm3": 4.18, "volume_Å3_per_atom": 14.28, "magnetic_order": "none", "dimensions_of_bonding": 3, "is_polar": false, "nearest_neighbours_Å": {"P–P": 2.17, "Fe–P": 2.27}, "neighbours": {"Fe": "6 P (2 at 2.27, 2 at 2.29 and 2 at 2.34 Å) [FeP₆ octahedron, angles 81 to 99°]", "P1": "2 P at 2.17 and 2.19 Å and 2 Fe at 2.27 and 2.29 Å", "P2": "3 P (1 at 2.17, 1 at 2.19 and 1 at 2.29 Å) and 1 Fe at 2.34 Å"}, "lowest_mixture_of_other_formulas": [{"formula": "FeP3", "space_group": "P-1", "share_of_atoms": 0.8, "formation_energy_eV_per_atom": -0.356, "structure_is_by_analogy": true}, {"formula": "P", "share_of_atoms": 0.2}], "energy_above_that_mixture_meV_per_atom": -3}, "measured": ["Measured on FeP4 (monoclinic, P21/c): band gap 0.32 eV (300 K, thermal gap, twice the resistivity activation energy, resistivity vs temperature).", "Measured on FeP4 (monoclinic, P21/c): density 4.13 g/cm³ (298 K, X-ray density).", "Measured on FeP4 (C2221): volume 14.13 Å³/atom (diffraction)."], "notes_on_the_results": {"notes": ["With a gap as narrow as this crystal's, r²SCAN can put the wrong valley lowest, as it does in Ge.", "Through its 6 P, Fe shares corners with 4 Fe (Fe–P–Fe 129°).", "The formation energy is relative to ferromagnetic bcc Fe and black P (measured enthalpies usually start from red P or else from white P, which lies higher).", "The crystal lies 66 meV per atom above another structure of this formula, a measured one (COD 1539808) in space group C2/c. That structure has a formation energy of −0.353 eV per atom and 14.5 Å³ per atom, and is listed with 20 atoms in its primitive cell. On its own mesh of k-points, that structure's gap is 1.1 eV in r²SCAN.", "No moments survive from a start with parallel spins.", "The band gap is indirect, from the zone-boundary point k = (0.5, 0.5, 0) to the zone-boundary point k = (0.5, 0, 0). The least direct gap lies at a point near k = (0.24, 0.24, −0.38). Here k is in the reciprocal axes of the conventional cell.", "At its size, the gap in r²SCAN is typically 20 to 40% too narrow, by our tests, and can be under half the real one."]}, "run_times": {"relaxation_and_ground_state": ["The learned potential PET-OMat, first guess at the structure, which DFT may not use (10 atoms): 9 s on 4 vCPUs (AMD EPYC).", "r²SCAN single point, 3 runs (10 atoms): from 8 s (280 k-points) to 14 s (60 k-points, spin-polarised) on 4 vCPUs, summing to 35 s.", "r²SCAN relaxation (10 atoms, 140 k-points, 6 steps): 7 s on 16 vCPUs (Intel Xeon).", "r²SCAN single point with band energies (10 atoms, 168 k-points, bands at 257 k-points): 9 s on 16 vCPUs (Intel Xeon).", "r²SCAN single point with band energies, 2 runs (10 atoms, 168 k-points): 13 s (bands at 46 k-points) and 15 s (bands at 15 k-points) on 4 vCPUs.", "Together these used 9.1 vCPU-minutes."]}}